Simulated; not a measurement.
{"formula": "C8H8O4W", "space_group": "Aea2", "property": "orbital make-up of the electronic states", "method": {"name": "r²SCAN+rVV10, with Löwdin's projections of the states", "program": "our DFT code", "known_error": "In our tests on 61 crystals, our DFT code and VASP agreed within 0.05 eV on a centre and 1 point on a share nine times in ten, but another choice of orbitals often changes a share by 10 to 60% of itself, and typically moves a centre by 0.1 eV, or by 0.3 for an early metal's d and 0.7 for a metal's p."}, "notes": ["Our DFT code projects the states on free atoms' orbitals, made orthogonal by Löwdin's method, and our own script averages over energy, so counts and shares are approximate.", "A shell's centre is the mean energy of the middle 80% of its filled states, over all its element's atoms, and its marks are the means around their 10% and 90% points. Its count includes its share of the bonds, so a formally empty shell has one too.", "What a shell has below the lowest energy that is counted, as in the 2s bands of N, O and F, is left out, so its count can be short.", "Energies are from the valence-band top, and states are counted down to −12 eV. A shell may have gaps between its marks, so its centre is a mean and needn't be a level. Weight in a distant band can pull a mark far out, and the centre too.", "The shares of the highest filled and the lowest empty state are means over any states that are degenerate with them. Those within 0.3 eV can differ, since a flatter band nearby can outweigh that state.", "The rest of the states lies in shells that aren't named, such as most elements' outer s, or in no orbital, as between the atoms. Most metals' empty p shells aren't projected on, so their neighbours' counts and shares take in part of that weight.", "These states are calculated without spin–orbit coupling, which would split W 5d.", "The remaining notes are on the crystal's structure and ground state.", "In a crystal of molecules, the gap in r²SCAN+rVV10 was typically 35 to 45% narrower than by G₀W₀ in our tests."], "values": {"filled_shells": {"W 5d": {"electrons_per_atom": 4.9, "centre_eV": -1.83, "lower_mark_eV": -7.6, "upper_mark_eV": -0.1}, "H 1s": {"electrons_per_atom": 0.7, "centre_eV": -5.7, "lower_mark_eV": -9.8, "upper_mark_eV": -2.8}, "C 2p": {"electrons_per_atom": 2.7, "centre_eV": -4.8, "lower_mark_eV": -7.6, "upper_mark_eV": -1.3}, "O 2p": {"electrons_per_atom": 4.4, "centre_eV": -6.23, "lower_mark_eV": -8.8, "upper_mark_eV": -3.6}}, "shares_within_0.3_eV_of_the_valence_band_top_percent": {"W 5d": 52, "C 2p": 27, "O 2p": 17, "H 1s": 4, "the rest": 1}, "shares_within_0.3_eV_of_the_conduction_band_bottom_percent": {"C 2p": 65, "O 2p": 27, "H 1s": 1, "W 5d": 1, "the rest": 6}, "shares_of_the_highest_filled_state_percent": {"W 5d": 54, "C 2p": 30, "O 2p": 12, "H 1s": 4, "the rest": 1}, "shares_of_the_lowest_empty_state_percent": {"C 2p": 66, "O 2p": 27, "H 1s": 1, "the rest": 6}}, "structure": {"cell": {"a": 12.229, "b": 6.192, "c": 12.34}, "sites": [["W", "4a", 0, 0, -0.0008], ["H", "8b", 0.0812, 0.0643, 0.4811], ["H", "8b", 0.1457, 0.227, 0.376], ["H", "8b", 0.1689, 0.2862, 0.6226], ["H", "8b", 0.2335, 0.4514, 0.5181], ["C", "8b", 0.0643, 0.1957, 0.1157], ["C", "8b", 0.0806, 0.1686, 0.8818], ["C", "8b", 0.117, 0.218, 0.4588], ["C", "8b", 0.1672, 0.3442, 0.5399], ["O", "8b", 0.1001, 0.3083, 0.1806], ["O", "8b", 0.1257, 0.2647, 0.816]], "relaxed_in": "r²SCAN+rVV10", "starting_structure": "a measured one from the Crystallography Open Database"}, "ground_state": {"method": "r²SCAN+rVV10", "program": "our DFT code", "energy_above_hull_meV_per_atom": 374, "magnetic_order": "none"}, "notes_on_the_results": {"notes": ["The remaining notes are on the crystal's structure and ground state.", "Its volume ends 6% smaller than in the measured structure from which it began. The calculation leaves out thermal and zero-point expansion."]}, "run_times": {"this_property": ["Our DFT code, r²SCAN+rVV10 single point with density of states (42 atoms, 75 k-points, 500-point k-mesh for the density of states): 78 s on 16 vCPUs (AMD EPYC)."]}}